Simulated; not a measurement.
{"material": "amorphous Ti₇₅Ta₂₅ oxide", "family": "optical oxide films and glasses", "design": {"base": "Ti", "second": "Ta", "second_percent": 25, "third": null, "third_percent": 0, "fourth": null, "fourth_percent": 0}, "nominal_atomic_percent": {"O": 68.0, "Ta": 8.0, "Ti": 24.0}, "method": "One cell of this glass, which learned potentials quenched from the melt and DFT then relaxed. One cell's values scatter about the glass's. Springs kept the hot anions from pairing. So fast a quench leaves more disorder than a real glass has, and the composition may really crystallise or unmix. VASP then calculated the cells in r²SCAN+rVV10 at one k-point, without spin. A learned potential proposes how the ions follow a strain or a field, and directions in which it slides are pinned. That can leave one cell's modulus a fifth too high. The moduli are Voigt's averages, an upper bound. Neighbours are counted within 1.32 times the cation's usual distance to its three nearest anions, and their means are over the cations. The mean bond length averages each kind of bond's median. The formation energy is from the elements' crystals and molecules, with no correction. The electrons' responses are plain r²SCAN's. The spectrum is of independent electrons on a finer mesh, with the empty bands raised by HSE06's shift. Tauc's line is fitted where α is 30,000 to 200,000 per cm, and no gap is given where it ends well below the cells' lowest transitions. The index is at 633 nm, from ε∞ in a finite field, with that spectrum's dispersion.", "check_against_measurements": {"summary": "Against measurements on dense films and bulk glasses of oxides and oxynitrides, this method's mean error, and its root-mean-square error in a change, were: density 1% low and 5% (45 cases); Young's modulus 18% low and 21% (29 cases); index 1% high and 3% (34 cases); dielectric constant κ 3% low and 37% (76 cases); Tauc gap 13% low and 23% (31 cases, and 1 with no value). Over amorphous materials of all sorts, they were 1% high and 2% for 50 bond lengths, and 1% high and 13% for 53 coordination numbers. No formation energy or thermal conductivity was compared.", "properties": {"density": {"bar": "met", "least_change_taken_as_resolved": "12%"}, "Young's modulus": {"bar": "missed, with an error in a change of 21% (23% among films), against a bar of 11% and 64% for predicting no change", "least_change_taken_as_resolved": "26%"}, "refractive index": {"bar": "missed, with an error in a change of 4.1% among films, against a bar of 3.5% and 19% for predicting no change", "least_change_taken_as_resolved": "7%"}, "dielectric constant κ": {"bar": "missed, with an error in a change of 37% (45% among films), against a bar of 15% and 90% for predicting no change", "least_change_taken_as_resolved": "57%"}, "Tauc gap": {"bar": "missed, with an error in a change of 23%, against a bar of 9% and 39% for predicting no change", "least_change_taken_as_resolved": "26%"}, "mean bond length": {"bar": "missed, with an error in a change of 2.7% among films, against a bar of 2% and 22% for predicting no change", "least_change_taken_as_resolved": "4%"}, "mean coordination number": {"bar": "missed, with an error in a change of 13% (15% among films), against a bar of 10% and 69% for predicting no change", "least_change_taken_as_resolved": "17%"}}}, "atoms_in_the_cell": {"O": 68, "Ta": 8, "Ti": 24}, "density_g_per_cm3": 5.079, "youngs_modulus_gpa": 100.481, "mean_coordination": 5.625, "mean_bond_length_angstrom": 1.949, "formation_energy_ev_per_atom": -3.197, "bulk_modulus_gpa": 89.235, "shear_modulus_gpa": 38.283, "failures": [], "structure_from_the_learned_potential": {"cubic_cell_side_angstrom": 10.606, "positions_angstrom": {"O": [[0.164, 10.533, 10.041], [6.86, 1.877, 5.877], [2.56, 9.124, 2.996], [9.183, 8.753, 7.353], [10.181, 6.874, 8.649], [1.321, 4.914, 1.424], [3.929, 3.399, 0.9], [0.241, 2.297, 9.358], [4.607, 5.679, 8.313], [9.246, 4.314, 6.421], [1.096, 6.847, 3.607], [0.39, 4.275, 4.117], [3.436, 10.523, 8.375], [1.367, 1.975, 4.379], [0.622, 6.498, 6.21], [4.838, 10.153, 1.927], [8.617, 3.148, 4.195], [6.532, 2.934, 2.57], [6.889, 9.387, 9.198], [0.184, 9.023, 5.37], [0.484, 1.774, 1.768], [5.786, 3.81, 9.692], [2.352, 3.924, 6.208], [2.255, 7.51, 0.567], [8.12, 4.138, 8.95], [8.883, 5.947, 3.307], [6.815, 4.798, 4.638], [8.557, 0.807, 8.736], [4.528, 6.041, 0.26], [6.16, 4.285, 7.006], [3.955, 1.911, 3.282], [5.67, 1.43, 0.576], [7.375, 8.004, 2.051], [10.331, 9.138, 2.62], [4.88, 7.818, 1.92], [6.579, 0.326, 3.431], [3.537, 5.424, 2.913], [4.324, 8.662, 10.094], [9.091, 8.404, 10.143], [6.771, 6.794, 9.844], [8.181, 2.215, 0.239], [10.222, 4.92, 10.024], [1.425, 1.562, 7.303], [2.53, 10.579, 0.645], [9.609, 0.743, 3.914], [2.578, 2.163, 9.856], [4.498, 3.86, 5.017], [9.667, 0.936, 6.57], [4.413, 7.981, 7.808], [3.629, 1.134, 5.878], [9.547, 3.815, 2.023], [0.586, 4.373, 7.822], [8.096, 10.294, 0.948], [7.678, 5.021, 0.916], [7.673, 9.694, 5.259], [2.771, 8.939, 5.906], [0.91, 9.808, 7.699], [6.086, 5.588, 2.528], [1.856, 7.466, 8.656], [7.872, 6.321, 7.735], [5.669, 0.993, 8.916], [3.794, 3.156, 8.095], [4.862, 9.692, 4.551], [2.392, 5.335, 9.813], [5.596, 9.686, 6.775], [4.055, 6.228, 5.822], [10.242, 6.929, 1.169], [5.524, 7.448, 4.378]], "Ta": [[4.571, 2.454, 9.86], [4.918, 5.578, 4.136], [7.335, 0.687, 10.094], [8.994, 8.663, 1.368], [10.399, 2.352, 3.413], [7.695, 4.395, 2.866], [3.318, 9.02, 1.228], [0.018, 5.662, 2.632]], "Ti": [[5.796, 9.041, 3.09], [2.509, 10.572, 6.919], [6.272, 0.204, 5.379], [0.888, 6.417, 10.152], [3.548, 7.043, 9.284], [5.474, 1.438, 2.441], [9.43, 5.162, 8.18], [8.134, 8.0, 8.684], [4.462, 8.266, 5.887], [9.39, 10.285, 5.424], [6.449, 5.246, 8.66], [3.116, 2.426, 4.801], [4.243, 4.532, 6.846], [8.852, 3.876, 0.128], [5.076, 9.636, 8.581], [1.813, 3.011, 8.274], [0.642, 4.765, 5.952], [1.175, 1.173, 0.19], [0.366, 8.072, 7.309], [3.161, 4.974, 1.081], [7.615, 3.542, 5.785], [1.047, 8.619, 3.783], [6.096, 6.658, 0.991], [10.381, 0.75, 8.357]]}}, "structure_relaxed_by_dft": {"cubic_cell_side_angstrom": 10.64, "positions_angstrom": {"O": [[0.157, 10.557, 10.087], [6.864, 1.914, 5.867], [2.543, 9.083, 3.003], [9.29, 8.74, 7.389], [10.349, 6.851, 8.64], [1.326, 4.925, 1.429], [3.955, 3.419, 0.897], [0.23, 2.299, 9.421], [4.62, 5.673, 8.358], [9.261, 4.373, 6.437], [1.014, 6.873, 3.607], [0.365, 4.317, 4.12], [3.445, 10.581, 8.437], [1.368, 2.033, 4.392], [0.68, 6.51, 6.222], [4.824, 10.173, 1.962], [8.645, 3.175, 4.212], [6.56, 2.908, 2.577], [6.903, 9.441, 9.187], [0.24, 9.083, 5.36], [0.466, 1.781, 1.786], [5.813, 3.815, 9.728], [2.38, 3.963, 6.192], [2.237, 7.55, 0.531], [8.157, 4.152, 8.968], [8.87, 5.967, 3.271], [6.836, 4.824, 4.639], [8.603, 0.79, 8.763], [4.496, 6.068, 0.284], [6.189, 4.33, 7.028], [3.987, 1.921, 3.302], [5.666, 1.412, 0.582], [7.372, 7.997, 2.014], [10.283, 9.18, 2.588], [4.875, 7.828, 1.945], [6.605, 0.285, 3.445], [3.545, 5.424, 2.945], [4.338, 8.704, 10.135], [9.085, 8.349, 10.113], [6.716, 6.804, 9.874], [8.198, 2.215, 0.242], [10.242, 4.942, 10.058], [1.465, 1.584, 7.373], [2.506, 10.593, 0.687], [9.652, 0.755, 3.948], [2.585, 2.143, 9.924], [4.532, 3.867, 5.048], [9.755, 0.963, 6.6], [4.549, 7.998, 7.854], [3.613, 1.15, 5.896], [9.565, 3.826, 2.021], [0.578, 4.35, 7.824], [8.098, 10.283, 0.888], [7.684, 5.023, 0.899], [7.728, 9.78, 5.387], [2.811, 8.949, 6.024], [0.926, 9.861, 7.716], [6.084, 5.578, 2.525], [1.965, 7.521, 8.621], [7.921, 6.352, 7.797], [5.697, 1.026, 8.943], [3.776, 3.194, 8.155], [4.875, 9.712, 4.58], [2.384, 5.348, 9.843], [5.564, 9.787, 6.793], [4.088, 6.242, 5.861], [10.272, 6.953, 1.146], [5.552, 7.462, 4.405]], "Ta": [[4.572, 2.461, 9.899], [4.941, 5.589, 4.163], [7.35, 0.706, 10.111], [8.987, 8.647, 1.31], [10.416, 2.387, 3.433], [7.704, 4.399, 2.857], [3.322, 9.03, 1.233], [10.62, 5.663, 2.608]], "Ti": [[5.79, 9.054, 3.117], [2.535, 10.619, 6.962], [6.313, 0.225, 5.391], [0.909, 6.43, 10.172], [3.601, 7.065, 9.313], [5.492, 1.419, 2.45], [9.487, 5.188, 8.2], [8.125, 8.068, 8.645], [4.493, 8.301, 5.932], [9.465, 10.343, 5.455], [6.477, 5.254, 8.714], [3.128, 2.451, 4.813], [4.261, 4.559, 6.874], [8.864, 3.885, 0.099], [5.084, 9.689, 8.606], [1.81, 3.021, 8.357], [0.674, 4.775, 5.957], [1.166, 1.163, 0.22], [0.47, 8.091, 7.321], [3.166, 4.983, 1.112], [7.633, 3.585, 5.805], [0.973, 8.648, 3.724], [6.096, 6.67, 1.001], [10.417, 0.755, 8.404]]}}, "run_times": ["melt and quench on the learned potential PET-MAD-S 1.6 (with VASP's single points, to correct its pressure), 6 runs (100 atoms): 5,771 to 8,855 s each on 4 vCPUs (AMD EPYC).", "r²SCAN+rVV10 relaxation in VASP, 6 runs (100 atoms): 538 to 2,302 s each on 16 vCPUs (AMD EPYC, Intel Xeon).", "r²SCAN response to a field in VASP, 4 runs (100 atoms): 1,622 to 2,335 s each on 16 vCPUs (AMD EPYC).", "r²SCAN+rVV10 force constants in VASP, 4 runs (100 atoms): 566 to 874 s each on 16 vCPUs (AMD EPYC, Intel Xeon).", "r²SCAN+rVV10 elastic constants in VASP, 6 runs (100 atoms): 1,072 to 2,740 s each on 16 vCPUs (AMD EPYC, Intel Xeon).", "HSE06 levels in VASP, 4 runs (100 atoms): 188 to 280 s each on 16 vCPUs (AMD EPYC, Intel Xeon).", "r²SCAN optical spectrum in VASP, 4 runs (100 atoms): 549 to 1,086 s each on 16 vCPUs (AMD EPYC)."]}